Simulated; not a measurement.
{"formula": "TiPd6Ag", "space_group": "P4/mmm", "property": "relaxed structure and formation energy", "method": {"name": "r²SCAN", "program": "dft", "known_error": "On alloys and other crystals with few anions or none in our tests, it missed measured formation enthalpies by 0.05 eV per atom and volumes by 1.5% on average. Its competing phases and elements may have used any of our builds. Put on one zero, their energies agreed within 0.13 meV per atom in nine of ten, but about one magnetic run in fifty ended in another state."}, "notes": ["A learned potential took the relaxation's first steps, and DFT finished it. No distortion of lower symmetry was looked for, except any that an order of spins or orbitals brings, so the crystal may be unstable against one.", "The hull is built from a list of measured and predicted phases of these elements, in the same method. Most of those were relaxed by a learned potential and then loosely by DFT, which in a few left the potential's cell as it was.", "In our tests the cohesive energies of 22 transition metals missed by 0.4 eV per atom on average, and a compound carries its elements' errors in proportion.", "The states at the Fermi level are averaged over about 0.1 eV.", "A label such as Pd1 counts that element's sites, in the structure's order.", "The formation energy is relative to ω-Ti (lower in r²SCAN than its usual form), fcc Pd (ferromagnetic in r²SCAN, unlike the real metal; the moments lower that metal by about 10 meV per Pd atom) and fcc Ag.", "Our list of phases has no other structure of this formula, so none was compared."], "values": {"formation_energy_eV_per_atom": -0.369, "energy_above_hull_meV_per_atom": 19, "cohesive_energy_eV_per_atom": 4.39, "band_gap_eV": 0.0, "states_at_fermi_level_per_eV_per_atom": 0.74, "unenhanced_sommerfeld_coefficient_mJ_per_K2_per_mol_of_atoms": 1.74, "density_g_per_cm3": 10.9, "volume_Å3_per_atom": 15.12, "magnetic_order": "none", "dimensions_of_bonding": 3, "is_polar": false, "nearest_neighbours_Å": {"Ti–Pd": 2.72, "Pd–Pd": 2.73, "Pd–Ag": 2.8}, "neighbours": {"Ti": "12 Pd (8 at 2.72 and 4 at 2.81 Å) [cuboctahedron]", "Pd1": "8 Pd at 2.76 Å, 2 Ti at 2.81 Å and 2 Ag at 2.81 Å [cuboctahedron]", "Pd2": "2 Ti at 2.72 Å, 8 Pd (2 at 2.73, 4 at 2.76 and 2 at 2.89 Å) and 2 Ag at 2.80 Å [cuboctahedron]", "Ag": "12 Pd (8 at 2.80 and 4 at 2.81 Å) [cuboctahedron]"}, "shortest_distances_of_other_pairs_Å": {"Ti–Ti": 3.84, "Ag–Ag": 3.84, "Ti–Ag": 3.97}, "lowest_mixture_of_other_formulas": [{"formula": "TiPd5", "space_group": "Cmmm", "share_of_atoms": 0.583, "formation_energy_eV_per_atom": -0.491, "structure_is_by_analogy": true}, {"formula": "TiPd8", "space_group": "I4/mmm", "share_of_atoms": 0.25, "formation_energy_eV_per_atom": -0.357, "structure_is_by_analogy": true}, {"formula": "PdAg3", "space_group": "P4/mmm", "share_of_atoms": 0.167, "formation_energy_eV_per_atom": -0.075, "structure_is_by_analogy": true}], "energy_above_that_mixture_meV_per_atom": 19}, "structure": {"cell": {"a": 5.612, "c": 3.841}, "sites": [["Ti", "1a", 0, 0, 0], ["Pd", "2f", 0, 0.5, 0], ["Pd", "4k", 0.2428, 0.2428, 0.5], ["Ag", "1c", 0.5, 0.5, 0]], "relaxed_in": "r²SCAN", "before_relaxation": {"source": "a guess, made by putting other elements into a known structure and scaling its cell", "space_group": "P4/mmm", "cell": {"a": 5.577, "c": 3.913}, "sites": [["Ti", "1a", 0, 0, 0], ["Pd", "2f", 0, 0.5, 0], ["Pd", "4k", 0.2491, 0.2491, 0.5], ["Ag", "1c", 0.5, 0.5, 0]]}}, "notes_on_the_results": {"notes": ["No lower state came from starting with parallel or opposed spins."]}, "run_times": {"relaxation_and_ground_state": ["The learned potential PET-MAD, first guess at the structure, which DFT may not use (8 atoms): 11 s on 4 vCPUs (AMD EPYC).", "r²SCAN single point, 11 runs: from 9 s (8 atoms, 250 k-points, light settings) to 73 s (16 atoms, 150 k-points, spin-polarised, light settings) on 4 vCPUs (Intel Xeon), summing to 4.8 min.", "r²SCAN single point, 2 runs (16 atoms, 5×5×5 k-mesh, spin-polarised, light settings): 9 s each on 16 vCPUs (AMD EPYC).", "r²SCAN relaxation (8 atoms, 300 k-points, 5 steps): 29 s on 4 vCPUs (Intel Xeon).", "r²SCAN single point with band energies (8 atoms, 350 k-points, bands at 194 k-points): 31 s on 4 vCPUs (Intel Xeon).", "Together these used 29 vCPU-minutes."]}}